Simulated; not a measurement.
{"formula": "BaSe", "space_group": "Fm-3m", "property": "the elastic constants, and the bulk, shear and Young's moduli", "method": {"name": "small strains, starting from the crystal as relaxed in BLYP", "program": "our DFT code", "run_in": "BLYP", "as_run": ["Our DFT code strained the relaxed crystal, in BLYP."], "in_general": "The cell is strained slightly along each independent direction, its atoms are relaxed, and the elastic constants are read from the stresses, in the ground state's own method and magnetic order. The moduli are Hill's means for a dense polycrystal at 0 K. They say how a perfect crystal gives at first, and nothing of when it yields or breaks. Our DFT code, VASP or ABINIT gives the forces and stresses, and our own scripts fit the constants to them. Outside our DFT code they also relax the atoms, and they correct VASP's stress for its cutoff."}, "notes": ["Our DFT code strained the relaxed crystal, in BLYP."], "structure": {"cell": {"a": 6.775}, "sites": [["Ba", "4a", 0, 0, 0], ["Se", "4b", 0.5, 0.5, 0.5]], "relaxed_in": "BLYP", "starting_structure": "a measured one from the Crystallography Open Database"}, "values": {"bulk_modulus_in_GPa": 32, "shear_modulus_in_GPa": 20, "Young's_modulus_in_GPa": 50}, "notes_on_the_results": {"notes": ["Elastic constants in GPa (atoms relaxed under strains of about 1%): C₁₁ = 69.2, C₁₂ = 14.0, C₄₄ = 16.3.", "A polycrystal, by Hill's mean: bulk modulus 32.4 GPa, shear modulus 20.2 GPa, Young's modulus 50.1 GPa, Poisson's ratio 0.24."]}, "run_times": {"this_calculation": ["Our DFT code, BLYP relaxation in a fixed cell for the elastic constants, 2 runs (2 atoms, 6×6×6 k-mesh, 1 step): 1 to 2 s each on 4 vCPUs (Intel Xeon)."]}}